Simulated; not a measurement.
{"film": "amorphous SiO₂ of low density", "guest": "Mg", "charge": "+2", "method": "Plane-wave PAW DFT in our DFT code, at Γ, in fixed periodic cells with one added atom of the guest. Many starts were proposed by a learned potential, and r²SCAN found every structure here, with a cutoff of 330 eV, coarse grids and a held total spin. Energies are single points at those structures, with a free spin and the program's search for lower electronic states, in r²SCAN, r²SCAN+rVV10 and PBEsol at 570 eV, and in HSE06 and DD-PBE0 at 510 eV. (The cutoffs are smooth, and the program's warnings quote their upper ends, 10% higher.) Another method may prefer another site, spin or path than r²SCAN's. DD-PBE0 is PBE0 with 1/ε∞ of exact exchange, here 0.51. A full shell with a wide gap was tested for a magnetic state only in r²SCAN. There is no spin–orbit coupling, and no thermal or zero-point term. A cell's highest filled and lowest empty Kohn–Sham levels are given where they lie at the guest, shifted for its images, which can put them outside the gap.", "cells": "The film is modelled by 5 periodic cells, with no surface, which were chosen from 12 for a low energy and a wide gap. Each was built from chosen groups, with no dangling bond, by Wooten, Winer and Weaire's bond switching on our own rough springs, at a chosen 1.8 g/cm³, so its chemistry is assumed, and a deposited film has more defects. The learned potential PET-MAD-S 1.6 then relaxed each, with or without a brief anneal, and kept whichever of 60 or more local disturbances lowered it, and r²SCAN+rVV10 relaxed it to zero stress. This record uses 2 of them.", "check_against_measurements": "This film and charge haven't been checked. In the method's main check, which it missed, singly charged ions' barriers in SiO₂ and As₂Se₃ were about a quarter too low. Six looser comparisons were from 56% too low to 31% too high, and four disputed or doubtful measurements were missed by factors of 2 to 9.", "known_errors": "Cells' barriers scatter by a median 21% of their mean. A missed chain leaves a barrier too high, and a missed site too low. Searched twice as hard from another seed, 11 barriers under 2.8 eV moved by a mean of 7% (37% at worst). Higher ones are usually too high: 11 moved by a mean of 12% (39% at worst), mostly downwards. The RPA, at r²SCAN's structures, differed from 113 full shells' barriers by a mean of 4%, and VASP's r²SCAN from 14 barriers by 1%. In cells four times as large, 9 barriers at charge +1 moved by a mean of 1.4%, and 3 other saddles weren't found again. Real films have rarer and deeper traps, and other defects, than a few small cells do.", "film_alone": {"atoms_in_a_cell": {"Si": 36, "O": 72}, "density_g_per_cm3": 1.97, "r²SCAN_permittivity_at_Γ_as_a_median_of_three_cells": {"static": 3.31, "optical": 1.98}, "gap_at_Γ_eV": {"r²SCAN": 6.48, "r²SCAN+rVV10": 6.36, "PBEsol": 5.73, "HSE06": 7.53, "DD-PBE0": 10.99}}, "definitions": "A cell's barrier is the highest top on the lowest chain of hops found that takes the guest from its lowest site to a site at least 10 Å away, and counts from the lowest site. The search, in r²SCAN, pulled the guest from the low sites in many directions, ran elastic bands between some of them, converged the saddles that mattered, and relaxed to both sides of each. The other methods were run only at the first site and r²SCAN's one or two highest tops, so they can miss their own highest. It's that atom's own barrier, with no field and no other defect. The charge is the whole cell's, and the barrier has no correction for its images. The film's strain energy is that of its atoms as they stand, with the guest taken away, over the untouched film. Its lasting change compares the last site with the first, each emptied and relaxed. Two of the film's atoms count as bonded up to 0.33 Å over their covalent radii's sum, unless both are Si, Ge, B or P and they share two or more N, O or C neighbours. A bond is listed as broken or made only if their distance also changes by over 0.5 Å, and a metal's contacts with metals, Si or Ge aren't listed.", "this_charge's_mean_energy_over_the_stablest_at_mid-gap_eV": {"r²SCAN": 0.0, "HSE06": 0.0}, "mean_barrier_eV": {"r²SCAN": 1.21, "r²SCAN+rVV10": 1.22, "PBEsol": 1.16, "HSE06": 1.17, "DD-PBE0": 1.26}, "methods_spread_percent_of_r²SCAN's": 8, "methods_agree_on_the_cells'_order": true, "rates": {"about": "log₁₀ of the rate a second of such a move, from each method's mean barrier, with an assumed prefactor of 10¹³ a second, no field, and the film and the charge unchanged. An error of 0.2 eV is 1.5 powers of ten at 400 °C.", "100 °C": {"r²SCAN": -3.3, "r²SCAN+rVV10": -3.5, "PBEsol": -2.7, "HSE06": -2.8, "DD-PBE0": -4.0, "r²SCAN's_slowest_and_fastest_cells": [-3.4, -3.4]}, "400 °C": {"r²SCAN": 3.9, "r²SCAN+rVV10": 3.9, "PBEsol": 4.3, "HSE06": 4.2, "DD-PBE0": 3.6, "r²SCAN's_slowest_and_fastest_cells": [3.9, 3.9]}}, "by_cell": {"cell 1": {"search": "226 pulls and 19 bands met 41 sites and 14 converged saddles, in 6,286 force calls, of which the last 3,728 gained little or nothing.", "barrier_eV": {"r²SCAN": 1.21, "r²SCAN+rVV10": 1.22, "PBEsol": 1.13, "HSE06": 1.19, "DD-PBE0": 1.29}, "r²SCAN": {"lowest_site": {"film's_bonds_changed": "none", "neighbours_Å": "O 1.97, O 2.01, O 2.02, O 2.08, O 2.20", "guest's_Bader_charge_e": 1.78, "cell's_moment_μB": 0, "film's_strain_energy_eV": 2.01, "atoms_within_3.6_Å_of_the_guest_xyz": "O 0.96 1.51 0.83; O -1.54 -1.30 0.08; O 1.09 -1.27 -1.14; O 0.01 1.50 -1.44; O 0.91 -1.46 1.38; Si 0.66 2.62 -0.39; Si 1.27 -2.42 0.08; Si -2.32 -1.39 1.59; Si -1.33 -2.71 -0.86; Si 0.52 -1.60 -2.70; O -2.70 0.11 1.96; Si 2.05 1.63 2.11; Si 0.48 1.35 -3.05; Si 0.27 -1.63 2.95; O 0.00 -3.40 -0.17; O 0.26 -0.19 -3.41; O -0.91 -2.30 -2.36; O -1.26 -2.04 2.61; O 2.74 0.20 2.30"}, "highest_top": {"distance_from_the_lowest_site_Å": 10.9, "film's_bonds_changed_since_then": "none", "neighbours_Å": "O 2.01, O 2.05, O 2.17, O 2.18, O 2.33", "guest's_Bader_charge_e": 1.79, "cell's_moment_μB": 0, "film's_strain_energy_eV": 2.39, "atoms_within_3.6_Å_of_the_guest_xyz": "O 1.38 0.21 -1.44; O -0.70 -1.52 1.17; O 1.50 -0.57 1.45; O -2.18 0.11 0.00; O -0.96 -0.16 -2.11; O 1.62 1.93 0.98; Si 0.37 0.64 -2.68; Si -2.31 -1.27 0.91; Si 0.43 -1.39 2.39; Si -2.46 0.36 -1.64; Si 2.62 0.65 1.26; Si 2.73 -0.78 -1.24; O 2.10 -2.27 -1.07; O -0.05 -0.23 3.38; O 3.40 -0.01 0.01; O 0.02 2.20 -2.63"}, "hops": [{"top_eV": 1.08, "neighbours_at_the_top_Å": "O 2.03, O 2.10, O 2.18, O 2.38", "next_site_eV": 0.45, "neighbours_there_Å": "O 2.13, O 2.16, O 2.16, O 2.19, O 2.22", "guest_moves_Å": 3.1, "film's_largest_move_Å": 0.8, "lesser_sites_passed": 1}, {"top_eV": 1.0, "neighbours_at_the_top_Å": "O 1.98, O 2.06, O 2.09, O 2.56", "next_site_eV": 0.64, "neighbours_there_Å": "O 1.99, O 2.07, O 2.21, O 2.27, O 2.42", "guest_moves_Å": 2.9, "film's_largest_move_Å": 0.6}, {"top_eV": 0.97, "top_is": "the highest point of a pull or a band, as no saddle converged", "neighbours_at_the_top_Å": "O 1.97, O 2.18, O 2.21, O 2.49", "next_site_eV": 0.37, "neighbours_there_Å": "O 2.06, O 2.06, O 2.08, O 2.27, O 2.49", "guest_moves_Å": 2.2, "film's_largest_move_Å": 0.4}, {"top_eV": 1.04, "neighbours_at_the_top_Å": "O 1.97, O 2.10, O 2.11, O 2.11, O 2.51", "next_site_eV": 0.54, "neighbours_there_Å": "O 2.00, O 2.05, O 2.08, O 2.11", "guest_moves_Å": 3.3, "film's_largest_move_Å": 0.8}, {"top_eV": 0.66, "neighbours_at_the_top_Å": "O 1.98, O 2.00, O 2.06, O 2.53, O 2.66", "next_site_eV": 0.42, "neighbours_there_Å": "O 2.05, O 2.09, O 2.10, O 2.13, O 2.24", "guest_moves_Å": 1.8, "film's_largest_move_Å": 0.2}, {"top_eV": 1.21, "neighbours_at_the_top_Å": "O 2.01, O 2.05, O 2.17, O 2.18, O 2.33", "next_site_eV": 0.85, "neighbours_there_Å": "O 2.06, O 2.06, O 2.11, O 2.16", "guest_moves_Å": 2.9, "film's_largest_move_Å": 0.5}], "film's_bonds_changed_at_the_end": "none", "lasting_change_in_the_film_eV": 0.0}}, "cell 2": {"search": "204 pulls and 23 bands met 46 sites and 23 converged saddles, in 7,226 force calls, of which the last 3,618 gained little or nothing.", "barrier_eV": {"r²SCAN": 1.21, "r²SCAN+rVV10": 1.23, "PBEsol": 1.18, "HSE06": 1.14, "DD-PBE0": 1.24}, "r²SCAN": {"lowest_site": {"film's_bonds_changed": "none", "neighbours_Å": "O 2.09, O 2.13, O 2.14, O 2.16, O 2.40", "guest's_Bader_charge_e": 1.8, "cell's_moment_μB": 0, "film's_strain_energy_eV": 2.04, "atoms_within_3.6_Å_of_the_guest_xyz": "O 0.28 -2.07 -0.12; O -1.75 -0.89 -0.82; O -0.65 1.85 -0.87; O 1.33 0.54 -1.62; O 0.96 0.28 2.19; O -1.59 -0.02 2.17; Si -1.27 -2.46 -0.56; Si 0.51 1.91 -2.08; Si -0.42 0.95 2.82; O -0.61 2.46 2.27; Si -2.23 2.47 -0.88; Si 1.63 -3.03 0.26; O 2.87 -2.01 0.35; Si 2.96 0.20 -1.92; Si -3.23 -0.36 -1.46"}, "highest_top": {"distance_from_the_lowest_site_Å": 5.4, "film's_bonds_changed_since_then": "none", "neighbours_Å": "O 1.98, O 2.03, O 2.05", "guest's_Bader_charge_e": 1.81, "cell's_moment_μB": 0, "lowest_empty_level": {"over_the_film's_valence_edge_eV": 2.82, "share_on_the_guest": 0.47}, "film's_strain_energy_eV": 1.95, "atoms_within_3.6_Å_of_the_guest_xyz": "O 0.88 -1.50 0.96; O -1.25 -0.76 -1.41; O -1.50 1.34 -0.39; Si -1.89 0.72 -1.89; O -1.42 -2.57 0.42; Si 0.09 -2.98 0.69; Si -2.30 -1.91 -0.75; O -0.93 2.59 1.72; Si -1.58 2.86 0.28; O 2.01 0.77 -2.51; O -0.91 1.55 -2.84; Si 2.42 -1.64 1.72; O 2.99 1.93 -0.32"}, "hops": [{"top_eV": 1.16, "neighbours_at_the_top_Å": "O 1.91, O 2.00, O 2.01", "next_site_eV": 0.81, "neighbours_there_Å": "O 2.00, O 2.06, O 2.08, O 2.26", "guest_moves_Å": 2.8, "film's_largest_move_Å": 0.5}, {"top_eV": 1.21, "neighbours_at_the_top_Å": "O 1.98, O 2.03, O 2.05", "next_site_eV": 0.31, "neighbours_there_Å": "O 2.10, O 2.13, O 2.18, O 2.23, O 2.25", "guest_moves_Å": 4.6, "film's_largest_move_Å": 0.7, "lesser_sites_passed": 2}, {"top_eV": 1.14, "neighbours_at_the_top_Å": "O 2.00, O 2.19, O 2.22, O 2.23, O 2.66", "next_site_eV": 0.13, "neighbours_there_Å": "O 2.05, O 2.07, O 2.08, O 2.25, O 2.61", "guest_moves_Å": 3.6, "film's_largest_move_Å": 1.0}, {"top_eV": 1.17, "neighbours_at_the_top_Å": "O 1.97, O 2.04, O 2.16, O 2.45", "next_site_eV": 0.75, "neighbours_there_Å": "O 2.02, O 2.04, O 2.08, O 2.28, O 2.44", "guest_moves_Å": 2.8, "film's_largest_move_Å": 0.6}, {"top_eV": 1.2, "neighbours_at_the_top_Å": "O 1.97, O 2.03, O 2.13", "next_site_eV": 0.34, "neighbours_there_Å": "O 2.11, O 2.19, O 2.20, O 2.33, O 2.34", "guest_moves_Å": 3.3, "film's_largest_move_Å": 0.6}, {"top_eV": 1.03, "neighbours_at_the_top_Å": "O 1.96, O 1.97, O 2.13, O 2.63", "next_site_eV": 0.79, "neighbours_there_Å": "O 2.03, O 2.04, O 2.07, O 2.07", "guest_moves_Å": 2.5, "film's_largest_move_Å": 0.4}], "film's_bonds_changed_at_the_end": "none", "lasting_change_in_the_film_eV": 0.0}}}, "run_times": ["further relaxations at one charge, in r²SCAN at the searches' cutoff, in our DFT code, 2 runs (109 atoms): 1,242 to 1,274 s each on 8 vCPUs (AMD EPYC 9755).", "a stretch of the search for hops, in r²SCAN at the searches' cutoff, in our DFT code, 4 runs (109 atoms): 5,401 to 7,490 s each on 16 vCPUs (Intel Xeon, Intel Xeon 6975P-C).", "bands that could complete a lower chain, in r²SCAN at the searches' cutoff, in our DFT code (109 atoms): 34 s on one H100.", "single points in r²SCAN, with the search for lower states, in our DFT code, 6 runs (108 to 109 atoms): 248 to 898 s each on 8 vCPUs (AMD EPYC, Intel Xeon).", "single points in r²SCAN, then r²SCAN+rVV10, then PBEsol, with the search for lower states, in our DFT code, 6 runs (109 atoms): 101 to 267 s each on 8 vCPUs (AMD EPYC, Intel Xeon).", "single points in HSE06, then DD-PBE0, with the search for lower states, in our DFT code, 6 runs (109 atoms): 15 to 18 s each on one H100.", "relaxations of the film with the guest taken out, in r²SCAN at the searches' cutoff, in our DFT code, 2 runs (108 atoms): 316 to 462 s each on 4 vCPUs (Intel Xeon)."]}